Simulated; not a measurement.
{"property": "binding energies and charge levels of a defect pair", "host": "zinc-blende CdTe", "formula": "CdTe", "space_group": "F-43m", "defect": "Cl on a site of Te next to In on a site of Cd", "symbol": "Cl_Te–In_Cd", "method": "The defects' values and the gaps are calculated by DFT, and not measured. The main ones are the hybrid HSE06's, with r²SCAN's beside them where those were obtained. The program is the DFT code, a plane-wave PAW code, at 420 eV, with one mean-value k-point in each supercell. In every functional the cell is held at r²SCAN's lattice, and the host's sites and the distances between them are r²SCAN's. At each charge r²SCAN relaxed many starts in the small cell (sites, bonds made or broken, spins and random moves), and the best of those in the main cell. HSE06 then relaxed the best few at the charges that might be stable, with further starts where a carrier might settle on one atom. Charged cells have Kumagai and Oba's correction (Phys. Rev. B 89, 195205), by our own code, with the static permittivity. Band edges are the perfect crystal's in the same functional, a hybrid's from a coarse mesh plus r²SCAN's change to a fine one, and they aren't shifted to the measured gap. As a check of the size, r²SCAN's lowest structures were relaxed again in the large cell. There is no spin–orbit coupling, dispersion term or vibrational energy. Each run's spin is collinear and fixed. Open shells with no net spin were tried only on dangling bonds in a covalent crystal, or where some moments had turned over by themselves. Holes on separate anions were mostly tried only with parallel spins, so their net spin is undecided.", "known_error": "Against 60 measured levels of pairs, most of them in Si and none a deep one in an oxide, this method's HSE06 missed by 0.09 eV on average and by at most 0.42, so close levels or spins may be in the wrong order, and 14 of the 60 came out metastable or at or beyond a band's edge. Against 18 measured binding energies HSE06 missed by 0.21 eV on average and by at most 0.74, nearly always binding too strongly. Other functionals' values weren't checked against measurements. Levels in wide-gap oxides and nitrides are probably less sure, since they move with the share of exact exchange. The large cell moved about 95% of r²SCAN's levels and bindings by 0.09 eV or less, though it tends to move a layered host's further. Searching 61 defects again, with three times the random moves, found a lower state in HSE06 for 5 of them, by 0.2 to 0.5 eV, and at 7 of 183 stable charges.", "definitions": "The two parts are nearest neighbours of their kinds of site, and an interstitial lies beside its partner or on an atom beside it. A binding energy is the separate parts' energy less the pair's, so it's positive where they attract. At a fixed charge the parts share it in the cheapest way that their counted states allow, which may leave a hole (h⁺) or an electron (e⁻) to the crystal. At a given Fermi level each has its own stable charge, and electrons come and go at that level. A neutral defect is the lowest of its neutral state and its charged ones with their carriers given to the crystal, at the band's edge or self-trapped. Each charge has the lowest sites, shape and spin that were found for it, so a level may join states on unlike sites. Levels are thermodynamic. Stable charges, structures and unlabelled values are HSE06's. A level at or just beyond an edge is of a localised state, and may lie inside the real gap, above all where HSE06's is too narrow. Another functional's values are for the same charges, from its own valence band, and may lie outside its own gap. They're left out where no such state was obtained in it, or its lowest isn't counted. A state isn't counted if a carrier has over 30% of its weight spread on the far half of the atoms, so shallow, hydrogen-like levels are missing, and such a donor or acceptor shows as charged across the gap. Nor is one in which the host breaks down at an extreme charge, by joining its anions with more holes than the parts bring or by further atoms leaving their sites, though most that have a milder charge's shape do count, as do most pairs with v_O at +2. Such states weren't searched in full. A state's energy is its cell's less the perfect cell's, with its electrons exchanged at the valence band's top and no reservoir for its atoms. Its nearest atoms are in Å from its middle. An atom's moment is the spin in its share of the cell, which can be a neighbour's dangling bond's. A small v is a vacancy.", "notes_with_values_in_HSE06_unless_they_name_another_method": [], "band_gap_eV": {"HSE06": 1.51, "r2SCAN": 1.17}, "binding_energies": {"at_fixed_charge": [{"reaction": "Cl_Te(+1) + In_Cd(+1) → Cl_Te–In_Cd(+2)", "binding_eV": {"HSE06": -0.43, "r2SCAN": -0.47, "r2SCAN_in_the_large_cell": -0.47}}, {"reaction": "Cl_Te(+1) + In_Cd(+1) + 2 e⁻ → Cl_Te–In_Cd(0)", "binding_eV": {"HSE06": 0.63}}], "by_fermi_level_in_HSE06": [{"fermi_level": "the valence band's top", "reaction": "Cl_Te(+1) + In_Cd(+1) → Cl_Te–In_Cd(+2)", "binding_eV": {"HSE06": -0.43}}, {"fermi_level": "mid-gap", "reaction": "Cl_Te(+1) + In_Cd(+1) → Cl_Te–In_Cd(+2)", "binding_eV": {"HSE06": -0.43}}, {"fermi_level": "the conduction band's bottom", "reaction": "Cl_Te(+1) + In_Cd(+1) + 2 e⁻ → Cl_Te–In_Cd(0)", "binding_eV": {"HSE06": 0.63}}], "between_neutral_defects_in_HSE06": {"binding_eV": {"HSE06": 0.63}, "with_their_carriers_in_the_crystal": ["Cl_Te(+1)", "In_Cd(+1)"]}, "further_apart_in_r2SCAN": {"charge": 2, "about": "Some pairings beyond nearest neighbours, on the nearest pair's kinds of site, each relaxed once at its spin, with no search. A negative energy means that it's bound more strongly.", "pairings": [{"sites_apart_Å": 5.44, "energy_above_the_nearest_pair_eV": {"r2SCAN": -0.25}}]}}, "stable_charges_in_HSE06": [2, 0], "charge_transition_levels": [{"transition": "(+2/0)", "above_valence_band_eV": {"HSE06": 0.99, "r2SCAN": 0.68, "r2SCAN_in_the_large_cell": 0.68}, "below_conduction_band_in_HSE06_eV": 0.53}], "levels_of_metastable_charges_between": [{"transition": "(+2/+1)", "above_valence_band_eV": {"HSE06": 1.07, "r2SCAN": 0.72}, "below_conduction_band_in_HSE06_eV": 0.44}, {"transition": "(+1/0)", "above_valence_band_eV": {"HSE06": 0.9, "r2SCAN": 0.65}, "below_conduction_band_in_HSE06_eV": 0.61}], "parts_alone": {"Cl_Te": {"stable_charges_in_HSE06": [1], "charge_transition_levels": []}, "In_Cd": {"stable_charges_in_HSE06": [1], "charge_transition_levels": []}}, "states": [{"method": "HSE06", "charge": 2, "stable_for_fermi_levels_eV": [0.0, 0.99], "net_spin_μB": 0, "structure": "One Cl lies 0.45 Å from a 4-fold site of Te, with 1 In at 2.52 Å and 3 Cd at 3.04 to 3.59 Å. One In lies on a 4-fold site of Cd, with 1 Cl at 2.52 Å and 3 Te at 2.79 to 2.81 Å. Those two atoms are 2.52 Å apart.", "energy_eV": {"HSE06": 8559.195}, "of_which_Kumagai_Oba_correction_eV": 0.301, "nearest_atoms": ["Cl -0.67 -0.76 0.76", "In 0.67 0.76 -0.76", "Te 2.22 -0.91 -2.37", "Te 2.22 2.37 0.92", "Te -1.05 2.32 -2.32", "Cd 0.76 -2.65 2.65", "Cd -2.98 -2.84 -1.02", "Cd -2.99 1.03 2.84"]}, {"method": "HSE06", "charge": 1, "stable_for_fermi_levels_eV": null, "net_spin_μB": 1, "structure": "One Cl lies 0.57 Å from a 4-fold site of Te, with 3 Cd at 2.79 Å and 1 In at 3.33 Å. One In lies on a 4-fold site of Cd, with 3 Te at 2.91 Å and 1 Cl at 3.33 Å. Those two atoms are 3.33 Å apart. Its largest moments, in μB, are 0.40 on In, 0.13 on Te, 0.13 on Te and 0.13 on Te.", "energy_eV": {"HSE06": 8560.268}, "of_which_Kumagai_Oba_correction_eV": 0.06}, {"method": "HSE06", "charge": 0, "stable_for_fermi_levels_eV": [0.99, 1.51], "net_spin_μB": 0, "structure": "One Cl lies between the sites, with 3 Cd at 2.76 Å and 1 In at 3.31 Å. One In lies 0.65 Å from a 4-fold site of Cd, with 3 Te at 3.10 to 3.11 Å and 1 Cl at 3.31 Å. A 4-fold site of Te is empty, 1.12 Å from the Cl and 2.19 Å from the In. Those two atoms are 3.31 Å apart.", "energy_eV": {"HSE06": 8561.169}, "of_which_Kumagai_Oba_correction_eV": 0, "nearest_atoms": ["Cl 0.85 0.86 0.85", "In -1.06 -1.06 -1.05", "Cd 1.97 -1.40 1.97", "Cd 1.98 1.98 -1.41", "Cd -1.40 1.98 1.98", "Te -3.10 -3.09 0.11", "Te 0.11 -3.09 -3.10", "Te -3.09 0.11 -3.09", "Te 3.57 3.57 0.26", "Te 0.26 3.57 3.57", "Te 3.57 0.26 3.57"], "next_state_found": {"method": "HSE06", "higher_by_eV": {"HSE06": 0.13}, "net_spin_μB": 0, "structure": "One Cl lies 0.88 Å from a 4-fold site of Te, with 2 Cd at 2.63 Å and 1 In at 3.11 Å. One In lies between the sites, with 2 Te at 3.00 Å, 1 Cd at 3.09 Å and 1 Cl at 3.11 Å. A 4-fold site of Cd is empty, 3.51 Å from the Cl and 1.52 Å from the In. Those two atoms are 3.11 Å apart."}}], "search": {"charges_tried": [-2, -1, 0, 1, 2, 3, 4], "r2SCAN_relaxations_in_the_small_cell": 321, "r2SCAN_relaxations_in_the_main_cell": 35, "HSE06_relaxations": 9}, "host_crystal": {"lattice": "relaxed in r²SCAN", "primitive_cell_Å": ["3.2787 -3.2787 0.0000", "-3.2787 0.0000 -3.2787", "3.2787 3.2787 0.0000"], "atoms_Å": ["Cd 0.0000 0.0000 0.0000", "Te 1.6394 -1.6394 -1.6393"], "static_permittivity_in_r2SCAN_xx_yy_zz": [10.7, 10.7, 10.7], "supercells": {"small": {"atoms": 64, "nearest_image_Å": 13.1}, "main": {"atoms": 216, "nearest_image_Å": 19.7, "matrix": [[-3, -6, -3], [-3, 0, 3], [-3, 0, -3]], "k_point": [0.23, -0.23, -0.25]}, "large": {"atoms": 304, "nearest_image_Å": 24.1}}}, "run_times": ["search of many r²SCAN relaxations, four at a time, in the small cell, 11 runs (64 atoms): 2,086 to 5,098 s each on 16 vCPUs (AMD EPYC).", "r²SCAN relaxation, in the main cell, 37 runs: 7 to 70 s each on one H100.", "HSE06 band edges, in the primitive cell (2 atoms): 16 s on 32 vCPUs (AMD EPYC).", "r²SCAN band edges, in the primitive cell, 2 runs (2 atoms): 8 to 29 s each on 32 vCPUs (AMD EPYC).", "HSE06 relaxation, in the main cell, 10 runs: 29 to 87 s each on one H100.", "r²SCAN relaxation, in the large cell, 3 runs: 12 to 18 s each on one H100."]}